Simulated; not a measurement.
{"formula": "Pt", "space_group": "Fm-3m", "property": "a first look at the mean thermal expansion and, from orthorhombic up, each axis's", "method": {"name": "quasi-harmonic phonons in a learned potential, starting from the crystal as relaxed in r²SCAN", "program": "the learned potential PET-MAD", "settings": {"potential": "PET-MAD"}, "run_in": "PET-MAD", "by_quantity": ["bulk modulus: PET-MAD, Reuss's bound at 300 K, on a structure that the potential relaxed and DFT didn't", "Grüneisen parameter, linear thermal expansion: PET-MAD, quasi-harmonic to first order, on a structure that the potential relaxed and DFT didn't, at 300 K", "heat capacity: PET-MAD, quasi-harmonic to first order, at constant pressure, on a structure that the potential relaxed and DFT didn't, at 300 K", "mean linear thermal expansion: PET-MAD, quasi-harmonic to first order, on a structure that the potential relaxed and DFT didn't"], "in_general": "The potential, not DFT, relaxes the crystal, whose phonons are calculated with it pulled and pushed. Grüneisen's relation gives the expansion, at the volume of 0 K. A potential's phonons can change erratically with strain. Which axis expands most is often wrong. The potential gives the forces and stresses. Our own scripts relax the crystal and take its compliance and force constants by finite differences, phonopy interpolates those, and the scripts sum over the modes.", "caveats": ["This first-order formula was chosen here over the full quasi-harmonic one because it matched measured expansions better, and this crystal may have been among those compared."]}, "structure": {"cell": {"a": 3.94}, "sites": [["Pt", "4a", 0, 0, 0]], "relaxed_in": "r²SCAN", "starting_structure": "a measured one from the Crystallography Open Database"}, "values": {"mean_linear_thermal_expansion_at_300_K_by_a_learned_potential_in_10⁻⁶/K": 13.4, "mean_linear_thermal_expansion_from_300_to_1000_K_by_a_learned_potential_in_10⁻⁶/K": 13.7, "mean_Grüneisen_parameter_at_300_K_by_a_learned_potential": 3.3, "thermal_pressure_coefficient_at_300_K_by_a_learned_potential_in_MPa/K": 8.62, "Reuss_bulk_modulus_at_300_K_by_a_learned_potential_in_GPa": "206.0 (and 216.2 at 0 K without vibrations)", "heat_capacity_at_constant_pressure_at_300_K_by_a_learned_potential_in_J/(K·mol_of_atoms)": 25.3, "thermal_expansion_along_a_at_300_K_by_a_learned_potential_in_10⁻⁶/K": 13.4, "thermal_expansion_along_b_at_300_K_by_a_learned_potential_in_10⁻⁶/K": 13.4, "thermal_expansion_along_c_at_300_K_by_a_learned_potential_in_10⁻⁶/K": 13.4}, "notes_on_the_results": {"notes": ["Thermal expansion, quasi-harmonic to first order, in the learned potential PET-MAD, which learned r²SCAN. The potential itself relaxed the crystal, to 15.42 Å³ per atom, and every value here is for that structure, which DFT didn't relax. The phonons are on a dense mesh, with the crystal pulled and pushed a little. It leaves out electrons, spins, defects, melting and other changes of phase, and any anharmonicity beyond the modes' shift with strain.", "At 300 K the mean linear coefficient is 13.4 × 10⁻⁶/K. The mean coefficient is 11.3 at 100 K, 13.1 at 200 K, 13.6 at 400 K, 13.7 at 500 K, 13.7 at 700 K, 13.7 at 1000 K and 13.8 at 1300 K, and averages 13.7 from 300 to 1000 K. The modes and the stiffness are kept as at 0 K, so a real crystal's coefficient usually rises further when hot.", "At 300 K the coefficient is the mean Grüneisen parameter, 3.30, times the heat capacity, 2.61 J/(K cm³), over three times the bulk modulus, 213.7 GPa by Reuss's bound, all at the volume that zero-point motion gives at 0 K. The first two multiply to the thermal pressure coefficient, by which the pressure rises at fixed volume: 8.62 MPa/K.", "The lowest third of the modes, at 66 cm⁻¹ on average, have a Grüneisen parameter of 3.67, and add 5.1 × 10⁻⁶/K to the mean coefficient. For the middle third (104 cm⁻¹) those are 3.17 and 4.3, and for the highest (153 cm⁻¹) 3.05 and 4.1.", "Zero-point motion changes the static crystal's volume by +0.31%, and warming to 300 K by a further +0.97%. That takes the bulk modulus from the static crystal's 216.2 GPa to 206.0. The heat capacity at 300 K is 24.3 J/(K·mol of atoms) at constant volume, and 25.3 at constant pressure."]}, "run_times": {"this_calculation": ["The learned potential PET-MAD, relaxation (1 atom): 13 s on 4 vCPUs (AMD EPYC).", "The learned potential PET-MAD, relaxation, and quasi-harmonic phonons in supercells (1-atom unit cell): 35 s on 4 vCPUs (AMD EPYC).", "Together these used 3.2 vCPU-minutes."]}}